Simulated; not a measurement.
{"formula": "ZnSc4Se2S", "space_group": "P2/m", "property": "relaxed structure and formation energy", "method": {"name": "r²SCAN", "program": "dft", "known_error": "On compounds other than oxides and halides in our tests, it missed measured formation enthalpies by 0.06 eV per atom and volumes by 1.6% on average. Its competing phases and elements may have used any of our builds. Put on one zero, their energies agreed within 0.13 meV per atom in nine of ten, but about one magnetic run in fifty ended in another state."}, "notes": ["A learned potential took the relaxation's first steps, and DFT finished it. No distortion of lower symmetry was looked for, except any that an order of spins or orbitals brings, so the crystal may be unstable against one.", "The hull is built from a list of measured and predicted phases of these elements, in the same method. Most of those were relaxed by a learned potential and then loosely by DFT, which in a few left the potential's cell as it was.", "In our tests the cohesive energies of 22 transition metals missed by 0.4 eV per atom on average, and a compound carries its elements' errors in proportion.", "The states at the Fermi level are averaged over about 0.1 eV.", "A label such as Sc1 counts that element's sites, in the structure's order.", "Our list of phases has no other structure of this formula, so none was compared."], "values": {"formation_energy_eV_per_atom": -1.496, "energy_above_hull_meV_per_atom": 73, "cohesive_energy_eV_per_atom": 4.7, "band_gap_eV": 0.0, "states_at_fermi_level_per_eV_per_atom": 0.36, "unenhanced_sommerfeld_coefficient_mJ_per_K2_per_mol_of_atoms": 0.84, "density_g_per_cm3": 4.58, "volume_Å3_per_atom": 19.74, "magnetic_order": "none", "dimensions_of_bonding": 3, "is_polar": false, "nearest_neighbours_Å": {"Zn–Sc": 2.63, "Sc–S": 2.64, "Sc–Se": 2.73}, "neighbours": {"Zn": "6 Sc (2 at 2.63 and 4 at 2.67 Å) [octahedron]", "Sc1": "1 Zn at 2.63 Å, 2 S at 2.64 Å and 3 Se (2 at 2.76 and 1 at 2.79 Å)", "Sc2": "2 Zn at 2.67 Å, 1 S at 2.67 Å and 3 Se (2 at 2.73 and 1 at 2.75 Å)", "Se1": "6 Sc (2 at 2.75 and 4 at 2.76 Å)", "Se2": "6 Sc (4 at 2.73 and 2 at 2.79 Å)", "S": "6 Sc (4 at 2.64 and 2 at 2.67 Å)"}, "shortest_distances_of_other_pairs_Å": {"Sc–Sc": 3.68, "Zn–Zn": 3.73}, "lowest_mixture_of_other_formulas": [{"formula": "Sc2SeS", "space_group": "P6_3/mmc", "share_of_atoms": 0.5, "formation_energy_eV_per_atom": -2.017, "structure_is_by_analogy": true}, {"formula": "ScSe", "space_group": "P6_3/mmc", "share_of_atoms": 0.25, "formation_energy_eV_per_atom": -1.836, "structure_is_by_analogy": true}, {"formula": "ScZn", "space_group": "Pm-3m", "share_of_atoms": 0.25, "formation_energy_eV_per_atom": -0.407, "structure_is_from": "the Materials Project"}], "energy_above_that_mixture_meV_per_atom": 73}, "structure": {"cell": {"a": 6.684, "b": 3.731, "c": 6.676, "beta": 108.49}, "sites": [["Zn", "1a", 0, 0, 0], ["Sc", "2m", 0.2322, 0, 0.7469], ["Sc", "2n", 0.2413, 0.5, 0.2479], ["Se", "1e", 0.5, 0.5, 0], ["Se", "1g", 0.5, 0, 0.5], ["S", "1f", 0, 0.5, 0.5]], "relaxed_in": "r²SCAN", "before_relaxation": {"source": "a calculated one from the Alexandria database", "space_group": "P2/m", "cell": {"a": 6.678, "b": 3.739, "c": 6.698, "beta": 108.31}, "sites": [["Zn", "1a", 0, 0, 0], ["Sc", "2m", 0.2331, 0, 0.742], ["Sc", "2n", 0.2439, 0.5, 0.2513], ["Se", "1e", 0.5, 0.5, 0], ["Se", "1g", 0.5, 0, 0.5], ["S", "1f", 0, 0.5, 0.5]]}}, "notes_on_the_results": {"notes": ["Through its 3 Se and 2 S, Sc1 shares edges with 8 Sc, and corners with 9 Sc (Sc–S/Se–Sc 88 to 180°). Through its 3 Se and 1 S, Sc2 shares edges with 5 Sc, and corners with 10 Sc (Sc–S/Se–Sc 86 to 180°). That count leaves out Zn.", "The formation energy is relative to hcp Zn, hcp Sc (ferromagnetic in r²SCAN, unlike the real metal; the moments lower that metal by about 40 meV per Sc atom), trigonal Se and orthorhombic S₈.", "The ScSe in the mixture lies 33 meV per atom below a measured form, which is in space group Fm-3m (COD 1537916).", "No lower state came from starting with parallel spins."]}, "run_times": {"relaxation_and_ground_state": ["The learned potential PET-MAD, first guess at the structure, which DFT may not use (8 atoms): 10 s on 4 vCPUs (AMD EPYC).", "r²SCAN single point, 2 runs (8 atoms): 11 s (240 k-points, light settings) and 14 s (54 k-points, spin-polarised) on 4 vCPUs (AMD EPYC).", "r²SCAN single point, 3 runs (8 atoms): from 8 s to 8 s (both of those: 240 k-points, spin-polarised, light settings) on 16 vCPUs (AMD EPYC), summing to 24 s.", "r²SCAN relaxation (8 atoms, 240 k-points, 4 steps): 10 s on 16 vCPUs (AMD EPYC).", "r²SCAN single point with band energies (8 atoms, 294 k-points, bands at 384 k-points): 12 s on 16 vCPUs (AMD EPYC).", "Together these used 15 vCPU-minutes."]}}